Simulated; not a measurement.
{"formula": "Ag2GeS3", "space_group": "Cmc2_1", "property": "point defect", "of": {"defect": "Ge on S's site", "site": ["S", "4a", 0, 0.3592, 0.8348]}, "method": {"name": "r²SCAN supercell at one k-point, searched from several starting structures in PBEsol, corrected for its size, and set against HSE06's band edges", "program": "VASP 6.6.1, with our DFT code for the band edges and the permittivity, and pydefect 0.10.1 for the correction", "known_error": "This sort of defect wasn't checked systematically, but donors' levels deeper than 0.1 eV were 0.4 eV from measured ones on average, and anion vacancies' 0.6 eV; formation energies were 0.5 eV off for Schottky and Frenkel pairs, nearly all in halides, and a like calculation of neutral oxygen vacancies was 0.8 eV off."}, "notes": ["The remaining notes are on the crystal's structure and ground state.", "r²SCAN puts Cu's and Ag's filled d levels too high, so such a compound's gap is typically 0.6 to 1.1 eV too narrow, and can close."], "caution": "Some of these results are doubtful; see the notes after them.", "structure": {"cell": {"a": 11.814, "b": 7.04, "c": 6.451}, "sites": [["Ag", "8b", 0.1549, 0.1475, 0], ["Ge", "4a", 0, 0.3407, 0.4713], ["S", "4a", 0, 0.3592, 0.8348], ["S", "8b", 0.1565, 0.1956, 0.3889]], "relaxed_in": "r²SCAN", "starting_structure": "a calculated one from the Materials Project"}, "values": {"host_band_gap_eV": 1.64, "stable_charges": [0, -1], "transition_levels": [{"charges": "0/-1", "above_valence_band_eV": 1.19, "below_conduction_band_eV": 0.45}], "formation_energy_with_fermi_level_at_valence_band_top_eV": {"+2": 1.59, "+1": 1.22, "0": 1.14, "-1": 2.33, "-2": 4.15}, "formation_energy_with_fermi_level_in_mid_gap_eV": 1.14, "growth_for_these_energies": {"favours_the_defect": "most", "chemical_potentials_from_elements_at_0_K_eV": {"Ge": -0.07, "S": -0.57}, "in_equilibrium_with": ["elemental Ag", "solid GeS₂ from the Materials Project"]}, "opposite_growth": {"chemical_potentials_from_elements_at_0_K_eV": {"Ge": -1.21, "S": 0.0}, "in_equilibrium_with": ["elemental S", "solid Ag₁₀Ge₃S₁₁ (structure by analogy)"], "adds_to_formation_energy_eV": 1.71}, "unpaired_electrons": {"0": 0, "-1": 1}, "capture_of_a_carrier": {"charge_before": -1, "captures": "hole", "zero_phonon_line_eV": 1.19, "relaxation_energy_eV": 0.13, "mean_phonon_energy_meV": null, "huang_rhys_factor": null, "classical_barrier_to_nonradiative_capture_eV": null, "emission_peak_if_radiative_eV": 1.05, "emission_width_at_300_K_eV": 0.2}}, "ground_state": {"method": "r²SCAN", "program": "our DFT code", "energy_above_hull_meV_per_atom": 5, "magnetic_order": "none"}, "notes_on_the_results": {"notes": ["Charges from +2 to −2 were calculated, in a supercell of 48 atoms whose images lie 9.5 Å apart. There, at one mean-value k-point, away from Γ, VASP relaxed 14 defect structures with PBEsol, and then, with r²SCAN, the best at each charge that the defect held. A relaxation stops, often at its first step in the second functional, once it is predicted to gain under 4 meV more in the first or 8 meV in the second, and that gain is counted. One that runs out of steps may have up to 50 meV left. The size correction (after Kumagai and Oba) uses a static permittivity of 9.7 to 11.6 by axis. Of two sites it is on the one that is lowest at a charge of −2, by 1.09 eV in PBEsol. Its other charges were started only there, and on another site its levels may differ.", "Aligned by the mean electrostatic potential, HSE06's valence-band top lies 0.50 eV below r²SCAN's, and its conduction-band bottom 0.21 eV above r²SCAN's, whose gap is 0.93 eV with the supercell's settings. Unless it is said below, a deep level stays put while those edges move, so its depth changes by that edge's shift.", "No positive state was found to be stable in the gap (though the crossing (+1/0) lies only 0.08 eV inside the valence band).", "At a charge of −1, with one unpaired electron and 41% of the atoms' spin on one Ge, it has 2 Ge at 2.43 Å and 2 Ag at 2.54 Å, where S had 2 Ge at 2.29 to 2.35 Å and 2 Ag at 2.59 Å, and lies 0.4 Å off the site. At a charge of 0, it has 2 Ge at 2.49 Å and 2 Ag at 2.59 Å, where S had 2 Ge at 2.29 to 2.35 Å and 2 Ag at 2.59 Å, and lies 0.5 Å off the site.", "At a charge of −1 the defect can capture a hole from the valence-band top, which frees 1.19 eV. The atoms then move, by 2.8 amu^½ Å in mass-weighted distance, and give 0.13 eV to phonons, so the emission peaks at 1.05 eV. Of that relaxation, 0.07 eV is the correction for the cell's size, mostly for the ions' polarisation beyond it. The motion and its forces are only those within the cell. They relax too little within the cell for the phonons' energy to be told from noise, but by a classical estimate the band is 0.20 eV wide at half its height at 300 K. As it came, that energy is 28 meV, for a Huang–Rhys factor of 4.8, which is only for information. The two states' parabolas cross 2.1 eV up, which is the classical barrier to capture without light. Any error in HSE06's gap passes into these energies. With so little relaxation the barrier can't be told from noise either. In our tests in GaN, this method's emission peaks were 0.15 to 0.9 eV too low.", "At a charge of +2 and +1, where it isn't stable, the last carriers may be the band's own, which only so small a cell holds near the defect. Only the nearest neighbours are listed, so longer bonds may be left out.", "The remaining notes are on the crystal's structure and ground state.", "The crystal lies 5 meV per atom above another structure of this formula, one from our own calculations in space group Cc."]}, "run_times": {"this_property": ["Our DFT code, r²SCAN single point (12 atoms, 36 k-points): 9 s on 4 vCPUs (AMD EPYC).", "Our DFT code, HSE06 single point with band energies (12 atoms, 64 k-points, bands at 1 k-point): 72 s on 16 vCPUs (AMD EPYC).", "Our DFT code, r²SCAN single point with band energies (12 atoms, 105 k-points, bands at 4 k-points): 18 s on 4 vCPUs (AMD EPYC).", "Our DFT code, r²SCAN DFPT Γ-point phonons, permittivity and Born charges with their ground state (12 atoms, 96 k-points, further k-points of its own for the field's response): 1.7 min on 16 vCPUs (AMD EPYC).", "pydefect, finite-size charge corrections, 15 runs: 2 s each on 4 vCPUs (Intel Xeon), summing to 30 s.", "Its runs, timed or not, include those on the perfect crystal, and any on an element, but not those behind its hull of competing phases."]}}